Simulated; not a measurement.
{"formula": "Ti6IrSn2", "space_group": "P-62m", "property": "a calculation that gave no result", "of": {"calculation": "magnetocrystalline anisotropy", "settings": {"functional": "r2SCAN", "self-consistent": false}}, "method": {"name": "magnetocrystalline anisotropy, for the crystal as relaxed in r²SCAN", "program": "dft"}, "caution": "The crystal's structure or ground state is in some doubt; see the notes after the results.", "structure": {"cell": {"a": 7.613, "c": 3.254}, "sites": [["Ti", "3f", 0.3872, 0, 0], ["Ti", "3g", 0.7459, 0, 0.5], ["Ir", "1a", 0, 0, 0], ["Sn", "2d", "1/3", "2/3", 0.5]], "relaxed_in": "r²SCAN", "starting_structure": "a calculated one from the Alexandria database"}, "ground_state": {"method": "r²SCAN", "program": "dft", "energy_above_hull_meV_per_atom": 37, "magnetic_order": "antiferromagnetic"}, "notes_on_the_results": {"notes": ["The anisotropy is not settled, since the spins' response to spin–orbit coupling could not be solved.", "The remaining notes are on the crystal's structure and ground state.", "Only some starts reach its moments, and DFT often gives such a metal moments that the real one lacks, so this one's may not be real.", "In its magnetic order, a distortion shifts atoms by up to 0.01 Å, which is averaged out in the structure that is given."]}, "run_times": {"this_calculation": ["r²SCAN single point with force-theorem magnetic anisotropy, stopped by an error (18 atoms, 150 k-points, spin-polarised): 2.9 min on 16 vCPUs (AMD EPYC)."]}}